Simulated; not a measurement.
{"formula": "SrZnSbF", "space_group": "P4/nmm", "property": "phonon spectrum", "method": {"name": "harmonic phonons by finite displacements in r²SCAN", "program": "The DFT code for the forces and phonopy 4.13 for the interpolation, with our own scripts for the force constants and sums", "known_error": "In our tests of r²SCAN on insulators without moments, the highest optical frequency at Γ, without any longitudinal shift, was typically 1.3% from the measured one (91 crystals) and the entropy at 298 K 1.2% (62), with nine in ten within about 6 and 4%, but one soft polar mode was 30% too low."}, "notes": ["The force constants are from frozen waves at 7 distinct wavevectors, on a superlattice that is at least 12 Å across. The softest waves were calculated again with more k-points.", "The sums over the modes are given whether or not the crystal survives to each temperature, and leave out anharmonicity and thermal expansion.", "An instability between the calculated wavevectors could be missed, as could a weak one to a uniform strain.", "The Debye temperature is that of a Debye spectrum with the same mean frequency, and can lie far from the usual one, which rests on the sound waves.", "The dispersion's lines are in the reciprocal axes of the conventional cell, and run from Γ up to the wave that doubles the primitive cell. A point with * is interpolated, which is least sure for the lowest branches, and can make a real mode imaginary. Without the LO–TO splitting, its longitudinal modes may be too low at ζ = 0, and any interpolated point is less sure.", "The values leave out spin–orbit coupling.", "The remaining notes are on the crystal's structure and ground state.", "With spin–orbit coupling a gap in r²SCAN is usually too narrow, so it needn't be nearer the real one than the gap without."], "caution": "Some of these results are doubtful; see the notes after them.", "structure": {"origin_choice": 2, "cell": {"a": 4.296, "c": 9.467}, "sites": [["Sr", "2c", 0.25, 0.25, 0.3619], ["Zn", "2a", 0.75, 0.25, 0], ["Sb", "2c", 0.25, 0.25, 0.8227], ["F", "2b", 0.75, 0.25, 0.5]], "relaxed_in": "r²SCAN", "starting_structure": "a calculated one from the Materials Project"}, "values": {"has_imaginary_modes": false, "highest_frequency_cm-1": 316, "optical_frequencies_at_gamma_cm-1": [44, 44, 69, 69, 77, 115, 115, 119, 130, 130, 137, 152, 152, 155, 189, 214, 214, 216, 258, 263, 263], "frequencies_at_zone_boundary_cm-1": {"Z": [14, 14, 38, 38, 50, 66, 74, 74, 111, 111, 120, 131, 131, 146, 152, 152, 152, 205, 214, 215, 215, 262, 262, 316], "X": [48, 48, 51, 51, 89, 89, 95, 95, 107, 107, 142, 142, 142, 142, 157, 157, 177, 177, 227, 227, 238, 238, 259, 259], "R": [51, 51, 58, 58, 73, 73, 94, 94, 108, 108, 142, 142, 150, 150, 154, 154, 176, 176, 224, 224, 238, 238, 263, 263], "M": [57, 57, 83, 83, 96, 96, 99, 99, 107, 107, 130, 130, 154, 154, 167, 167, 175, 175, 195, 195, 220, 220, 291, 291], "A": [59, 59, 84, 84, 94, 94, 99, 99, 103, 103, 137, 137, 154, 154, 165, 165, 177, 177, 195, 195, 221, 221, 288, 288]}, "dispersion_cm-1": {"(ζ, 0, 0)": {"ζ = 0": [0, 0, 0, 44, 44, 69, 69, 77, 115, 115, 119, 130, 130, 137, 152, 152, 155, 189, 214, 214, 216, 258, 263, 263], "ζ = 1/8*": [14, 17, 39, 50, 57, 69, 73, 77, 113, 116, 122, 133, 136, 139, 151, 153, 154, 185, 217, 217, 222, 251, 260, 264], "ζ = 1/4*": [31, 39, 57, 58, 60, 78, 82, 92, 108, 113, 134, 136, 137, 145, 148, 155, 160, 178, 221, 223, 238, 239, 254, 264], "ζ = 3/8*": [42, 48, 53, 57, 70, 88, 94, 101, 102, 111, 132, 139, 145, 147, 152, 156, 172, 176, 225, 230, 231, 246, 252, 263], "ζ = 1/2": [48, 48, 51, 51, 89, 89, 95, 95, 107, 107, 142, 142, 142, 142, 157, 157, 177, 177, 227, 227, 238, 238, 259, 259]}, "(ζ, ζ, 0)": {"ζ = 0": [0, 0, 0, 44, 44, 69, 69, 77, 115, 115, 119, 130, 130, 137, 152, 152, 155, 189, 214, 214, 216, 258, 263, 263], "ζ = 1/8*": [20, 33, 48, 56, 65, 72, 74, 77, 113, 116, 123, 136, 137, 140, 150, 154, 155, 181, 211, 219, 235, 246, 254, 268], "ζ = 1/4*": [46, 55, 58, 62, 85, 86, 90, 92, 104, 119, 132, 137, 145, 149, 149, 155, 167, 173, 205, 223, 227, 232, 271, 278], "ζ = 3/8*": [54, 59, 69, 79, 86, 97, 98, 99, 102, 115, 135, 136, 151, 153, 159, 160, 175, 175, 198, 207, 220, 222, 287, 288], "ζ = 1/2": [57, 57, 83, 83, 96, 96, 99, 99, 107, 107, 130, 130, 154, 154, 167, 167, 175, 175, 195, 195, 220, 220, 291, 291]}, "(0, 0, ζ)": {"ζ = 0": [0, 0, 0, 44, 44, 69, 69, 77, 115, 115, 119, 130, 130, 137, 152, 152, 155, 189, 214, 214, 216, 258, 263, 263], "ζ = 1/8*": [6, 6, 17, 43, 43, 70, 70, 78, 115, 115, 119, 130, 130, 136, 152, 152, 153, 193, 214, 214, 215, 262, 262, 268], "ζ = 1/4*": [10, 10, 32, 41, 41, 72, 72, 76, 113, 113, 119, 131, 131, 138, 151, 152, 152, 200, 215, 215, 215, 262, 262, 289], "ζ = 3/8*": [13, 13, 39, 39, 45, 70, 74, 74, 112, 112, 120, 131, 131, 144, 151, 152, 152, 204, 215, 215, 215, 262, 262, 309], "ζ = 1/2": [14, 14, 38, 38, 50, 66, 74, 74, 111, 111, 120, 131, 131, 146, 152, 152, 152, 205, 214, 215, 215, 262, 262, 316]}}, "density_of_states": {"bin_width_cm-1": 20, "percent_of_modes": [0, 2, 10, 8, 11, 10, 8, 17, 7, 2, 6, 8, 4, 5, 2, 0]}, "mean_frequency_cm-1": 143, "mean_frequency_by_element_cm-1": {"Sr": 115, "Zn": 117, "Sb": 111, "F": 231}, "debye_temperature_of_the_mean_frequency_K": 275, "widest_gap_cm-1": 0, "zero_point_energy_meV_per_atom": 26.7, "vibrational_free_energy_meV_per_atom": {"50 K": 26, "100 K": 21, "200 K": -2, "298 K": -37, "600 K": -185, "1000 K": -442}, "vibrational_entropy_J_per_K_mol_atoms": {"50 K": 5.3, "100 K": 14.6, "200 K": 28.7, "298 K": 38.0, "600 K": 55.0, "1000 K": 67.7}, "isochoric_heat_capacity_J_per_K_mol_atoms": {"50 K": 9.3, "100 K": 17.5, "200 K": 22.5, "298 K": 23.8, "600 K": 24.6, "1000 K": 24.8}, "isochoric_specific_heat_at_298_K_J_per_g_K": 0.324, "mean_on_site_force_constant_N_per_m": {"Sr": 80, "Zn": 61, "Sb": 104, "F": 62}, "rms_displacement_along_one_axis_at_298_K_Å": {"Sr": 0.113, "Zn": 0.132, "Sb": 0.113, "F": 0.118}, "rms_displacement_along_one_axis_at_0_K_Å": {"Sr": 0.045, "Zn": 0.052, "Sb": 0.041, "F": 0.065}, "rms_displacement_by_axis_at_298_K_Å": {"Sr": {"c": 0.129, "perpendicular to c": 0.105}, "Zn": {"c": 0.144, "perpendicular to c": 0.126}, "Sb": {"c": 0.12, "perpendicular to c": 0.11}, "F": {"c": 0.126, "perpendicular to c": 0.113}}}, "ground_state": {"method": "r²SCAN", "program": "dft", "energy_above_hull_meV_per_atom": 0, "magnetic_order": "none"}, "notes_on_the_results": {"notes": ["With so small a gap the electrons are smeared by 0.15 eV, as a metal's are, which can put some of them across it.", "The band gap in r²SCAN is too small for Born charges, so the LO–TO splitting is left out near Γ, and the top of each band of modes may be too low. So may the highest frequency, and any gap between the bands may be too wide or not be real.", "The zone's boundary is listed only where a wave doubles the cell. The softest mode there has 43% of its kinetic energy on Sb, 37% on Sr and 12% on Zn, and moves the atoms mostly perpendicular to c.", "The spectrum has no gap wider than 6 cm⁻¹.", "The remaining notes are on the crystal's structure and ground state.", "In r²SCAN, a gap as narrow as this crystal's is often half the real one, or less."]}, "run_times": {"this_property": ["r²SCAN single point, 2 runs (8 atoms): 16 s (512 k-points) and 40 s (1,152 k-points) on 4 vCPUs (AMD EPYC).", "r²SCAN single point, 33 runs: from 16 s (8 atoms, 512 k-points) to 2.0 min (32 atoms, 128 k-points) on 16 vCPUs (AMD EPYC), summing to 32 min.", "phonopy, phonon spectrum and thermal properties from given force constants (8 atoms): 1 s on 4 vCPUs (Intel Xeon).", "phonopy, phonon density of states from given force constants (8 atoms): 1 s on 4 vCPUs (Intel Xeon).", "phonopy, phonon dispersion from given force constants (8 atoms): 1 s on 4 vCPUs (Intel Xeon).", "Together these used 8.6 vCPU-hours."]}}